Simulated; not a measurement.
{"formula": "ZrMoAl6", "space_group": "P4/mmm", "property": "optical response and colour of a metal", "method": {"name": "r²SCAN", "program": "dft", "known_error": "In our tests on 21 metals, its reflectance near 633 nm missed the measured one by 4 percentage points in the median, but by 19 to 28 in copper, TiN and AuAl₂, and in an earlier test by 38 in VN."}, "notes": ["The spectrum is that of independent particles, without local fields or spin–orbit coupling. The free electrons' damping isn't calculated, but taken as 0.1 eV. The transitions between bands are smeared by 0.1 eV, and their lifetimes, which would smooth peaks and dips, are left out.", "A reflectance is a flat surface's at normal incidence, and the colour is that of its mirror reflection in daylight. They and ε are means over polarisations. The film is free-standing and has that mean ε, and the sunlight is AM1.5G. The sphere is far smaller than the wavelength, and a value for a range is a mean over photon energy. The dip is the lowest clear local minimum from 390 to 750 nm, and its place is only rough.", "The lowest plasmon is taken as the first energy at which ε₁ rises through zero with an ε₂ under 2, or under 5 if that zero is sharp. The strongest peak of energy loss can lie far higher. Over 8 eV ε₁ often grazes zero, so the plasmon can be many eV wide, and another zero could have counted. Its energy hasn't been tested against measurement."], "values": {"unscreened_plasma_energy_of_free_electrons_eV": 2.55, "least_unscreened_plasma_energy_over_polarisations_eV": 2.44, "polarisation_of_plasmon_and_onset": "none, as they are those of the mean ε", "lowest_plasmon_eV": 17.35, "interband_onset_eV": null, "reflectance_percent": {"450 nm": 54, "550 nm": 48, "633 nm": 52, "650 nm": 53}, "permittivity_at_633_nm": {"ε1": 8.4, "ε2": 24}, "dip_in_reflectance": {"wavelength_nm": 550, "reflectance_percent": 48}, "interband_ε2": {"0.5 eV": 6.0, "0.75 eV": 23, "1 eV": 19, "1.25 eV": 19, "1.5 eV": 24, "2 eV": 23, "3 eV": 26, "5 eV": 15}, "colour_CIELAB": {"L*": 76, "a*": 4, "b*": -5, "C*": 6}, "sunlight_absorbed_by_an_opaque_piece_percent": 48, "daylight_through_a_10_nm_film_percent": 21, "width_of_hyperbolic_range_eV": 0.0, "absorption_of_a_small_sphere_in_water_um2_per_um3": {"400 to 700 nm": 7.8, "700 to 1350 nm": 2.7}, "mean_interband_ε2_from_800_to_2500_nm": 19}, "structure": {"cell": {"a": 3.858, "c": 8.609}, "sites": [["Zr", "1a", 0, 0, 0], ["Mo", "1d", 0.5, 0.5, 0.5], ["Al", "1b", 0, 0, 0.5], ["Al", "1c", 0.5, 0.5, 0], ["Al", "4i", 0, 0.5, 0.2564]], "relaxed_in": "r²SCAN", "starting_structure": "a calculated one from the Materials Project"}, "ground_state": {"method": "r²SCAN", "program": "dft", "energy_above_hull_meV_per_atom": 27, "magnetic_order": "none"}, "notes_on_the_results": {"notes": ["The free electrons' plasma energy is 2.55 eV (2.6 across c and 2.4 along c). The mean ε₁ first rises through zero at 0.41 eV, but with an ε₂ of 14 that is too damped to count as a plasmon. The lowest zero that is sharp, or has little loss, is the plasmon at 17.35 eV.", "Up to 8 eV, the mean ε₂ of the transitions between bands has local peaks of 34 at 1.7 eV, 26 at 3.0 eV and 19 at 4.6 eV. It is already over 1 at 0.3 eV, the lowest energy that is looked at, so no onset is given. A clear window, in which it stays under 1 just above the plasmon, is looked for only where the plasmon lies under 5 eV.", "At 633 nm, by axis, ε is 12 + 19i across c and 1.1 + 35i along c. Depending on the polarisation, it reflects 48% across c and 62% along c, a contrast of 14 points.", "The absorption of a small sphere of it in water has no strong, clear peak between 0.5 and 5 eV, but rises to 37 μm² per μm³ by 5 eV. The sphere's plasmon needs ε₁ near −3.5 and a small ε₂.", "From 2.77 eV to 3.40 eV, ε₁ is negative for one polarisation and positive for another, and that is the widest of several such stretches. But to count as hyperbolic it has to be larger in size than ε₂ in both, and no such range is 0.05 eV wide. Within that stretch it comes nearest at 3.20 eV, where ε is 3.9 + 29i across c and −2.0 + 19i along c."]}, "run_times": {"this_property": ["r²SCAN single point with independent-particle optics (8 atoms, 486 k-points, 72 bands, k·p interpolation between the k-points): 25 s on 4 vCPUs (AMD EPYC)."]}}